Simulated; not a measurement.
{"formula": "Al17O21N3", "space_group": "P1", "property": "surface energy and band edges", "of": {"face": "(0 0 1)", "terminations": ["O (out of AlO2), with AlO (out of AlO2) at 0.17 Å, Al4O2N2 at 1.50 Å, AlO2 at 2.85 Å, AlO2 at 2.99 Å and O at 4.15 Å beneath it as cut", "O (out of AlO2), with AlO (out of AlO2) at 0.12 Å and Al4O4 at 1.42 Å beneath it as cut"]}, "method": {"name": "r²SCAN on a slab", "program": "dft"}, "notes": ["The cut isn't flat, but goes round some atoms.", "The cut breaks 20.1 Al–O (1.82 to 2.03 Å) and 2.2 Al–N (1.92 Å) bonds per nm², for the two new faces together.", "The slab's two sides differ, so its energy and stress are their means, and any pair of numbers is in the order of the terminations.", "The slab is bare and stoichiometric. A learned potential (PET-OMat) chose its cut.", "The remaining notes are on the crystal's structure and ground state.", "The gap in r²SCAN is typically 20 to 30% too narrow, by our tests."], "caution": "Some of these results are doubtful; see the notes after them.", "values": {"mean_surface_energy_J_per_m2": null, "ionisation_energy_eV": null, "electron_affinity_eV": null}, "structure": {"cell": {"a": 5.656, "b": 7.923, "c": 9.643, "alpha": 66.24, "beta": 73, "gamma": 89.6}, "sites": [["Al", "1a", 0, 0, 0], ["Al", "1a", 0.0035, 0.9971, 0.5058], ["Al", "1a", 0.0824, 0.7012, 0.8335], ["Al", "1a", 0.1705, 0.1707, 0.6706], ["Al", "1a", 0.1809, 0.6571, 0.1637], ["Al", "1a", 0.2632, 0.6252, 0.5082], ["Al", "1a", 0.3358, 0.3366, 0.8489], ["Al", "1a", 0.3517, 0.3309, 0.3306], ["Al", "1a", 0.419, 0.0327, 0.1677], ["Al", "1a", 0.5026, 0.9963, 0.5072], ["Al", "1a", 0.5951, 0.9652, 0.8413], ["Al", "1a", 0.6521, 0.6619, 0.6833], ["Al", "1a", 0.6692, 0.6589, 0.1627], ["Al", "1a", 0.744, 0.3687, 0.505], ["Al", "1a", 0.8243, 0.3295, 0.8465], ["Al", "1a", 0.8287, 0.8228, 0.3447], ["Al", "1a", 0.9233, 0.294, 0.1779], ["O", "1a", 0.0096, 0.2475, 0.0021], ["O", "1a", 0.0145, 0.2391, 0.5029], ["O", "1a", 0.1456, 0.904, 0.1723], ["O", "1a", 0.1682, 0.4164, 0.1891], ["O", "1a", 0.1678, 0.4046, 0.6833], ["O", "1a", 0.1694, 0.9242, 0.6612], ["O", "1a", 0.3206, 0.089, 0.843], ["O", "1a", 0.3272, 0.0814, 0.3427], ["O", "1a", 0.338, 0.5754, 0.8327], ["O", "1a", 0.3429, 0.5828, 0.3256], ["O", "1a", 0.4944, 0.7577, 0.0202], ["O", "1a", 0.504, 0.2407, 0.9958], ["O", "1a", 0.6619, 0.4175, 0.6837], ["O", "1a", 0.6679, 0.4205, 0.1813], ["O", "1a", 0.6804, 0.9111, 0.6662], ["O", "1a", 0.6897, 0.9046, 0.1726], ["O", "1a", 0.8415, 0.0676, 0.3468], ["O", "1a", 0.8399, 0.5764, 0.8219], ["O", "1a", 0.8477, 0.5951, 0.326], ["O", "1a", 0.9982, 0.7589, 0.5003], ["O", "1a", 1.0001, 0.7455, 0.0138], ["N", "1a", 0.4823, 0.2355, 0.5063], ["N", "1a", 0.5239, 0.7585, 0.506], ["N", "1a", 0.8615, 0.0944, 0.8359]], "relaxed_in": "r²SCAN", "starting_structure": "a calculated one from the Materials Project", "slab": {"atoms": 123, "thickness_A": 25.1, "surface_cell": {"a": 5.66, "b": 7.92, "gamma": 89.6}}}, "ground_state": {"method": "r²SCAN", "program": "dft", "energy_above_hull_meV_per_atom": 52, "magnetic_order": "none"}, "notes_on_the_results": {"notes": ["As cut, the slab has an electric field inside, from a polar cut or from charge that passes between its sides, and it wasn't relaxed. Another termination of this face needn't have one. Such a field tilts a slab's levels, and makes its energy depend on its thickness. So its figures are unreliable, and none is given as a value."], "on_the_method": {"known_error": "None applies, since it gives no value."}}, "run_times": {"this_property": ["The learned potential PET-OMat, first guess at the structure, which DFT may not use (41 atoms): 11 s on 4 vCPUs (Intel Xeon).", "The learned potential PET-OMat, screening and relaxations of candidate slabs, 7 runs: from 1.8 min (at most 128 atoms, 1 face) to 11 min (at most 128 atoms, 12 faces) on 16 vCPUs, summing to 32 min.", "r²SCAN single point, 23 runs: from 13 s (41 atoms, 36 k-points) to 4.5 min (123 atoms, 42 k-points, cell with vacuum) on 16 vCPUs (AMD EPYC), summing to 36 min.", "r²SCAN relaxation in a fixed cell, 2 runs (6 k-points, cell with vacuum, 6 steps): 35 s (82 atoms) and 49 s (123 atoms) on 16 vCPUs (AMD EPYC).", "r²SCAN single point with band energies, 2 runs: 8 s (41 atoms, 36 k-points, bands at 1 k-point) and 91 s (123 atoms, 9 k-points, bands at 17 k-points, cell with vacuum) on 16 vCPUs (AMD EPYC).", "r²SCAN single point with band energies (41 atoms, 16 k-points, bands at 1 k-point): 17 s on 4 vCPUs (AMD EPYC).", "HSE06 single point with band energies (41 atoms, 16 k-points, bands at 2 k-points): 29 s on 16 vCPUs (AMD EPYC).", "HSE06 single point (82 atoms, 4 k-points, cell with vacuum): 70 s on 16 vCPUs (AMD EPYC).", "Together these used 19 vCPU-hours.", "These runs were for 6 cuts of its faces together."]}}